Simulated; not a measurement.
{"formula": "BaAu2S2", "space_group": "I4_1/amd", "property": "surface energy and band edges", "of": {"face": "(1 0 1)", "termination": "half a plane of Au, with BaS at 0.70 Å beneath it as cut"}, "method": {"name": "r²SCAN+rVV10 on a slab, with HSE06 for the band edges that are marked so", "program": "dft", "known_error": "In our tests on ten faces, ionisation energies were on average 0.4 eV off in HSE06 and 0.8 in r²SCAN, and up to 1.1 and 1.7 too low (MgO), and seven faces' affinities 0.3 and 0.4 eV off on average, and up to 0.9 and 1.2; the surface energy is untested."}, "notes": ["The band edges are the crystal's own, and leave out the face's states in the gap.", "The cut leaves half of one plane on each side, and a face that ends in a whole plane can have very different values.", "The cut breaks 8.7 Ba–S (3.14 to 3.21 Å) and 2.2 Au–S (2.31 Å) bonds per nm², for the two new faces together.", "The slab is bare and stoichiometric. A learned potential (PET-OMat) chose its cut and starting positions, from which r²SCAN+rVV10 relaxed it, with its middle held. A reconstruction may have been missed.", "The values leave out spin–orbit coupling.", "The remaining notes are on the crystal's structure and ground state.", "The gap in r²SCAN+rVV10 is typically 20 to 30% too narrow, by our tests."], "caution": "Some of these results are doubtful; see the notes after them.", "structure": {"origin_choice": 2, "cell": {"a": 6.411, "c": 12.801}, "sites": [["Ba", "4a", 0, 0.75, 0.125], ["Au", "8d", 0, 0, 0.5], ["S", "8e", 0, 0.25, 0.1201]], "relaxed_in": "r²SCAN+rVV10", "starting_structure": "a measured one from the Crystallography Open Database", "slab": {"atoms": 80, "thickness_A": 22.9, "surface_cell": {"a": 7.84, "b": 11.99, "gamma": 102.5}}}, "values": {"surface_energy_J_per_m2": 0.73, "ionisation_energy_eV": 4.51, "electron_affinity_eV": 2.72, "ionisation_energy_hse06_eV": 4.94, "electron_affinity_hse06_eV": 2.48, "gap_at_face_eV": 1.61, "filled_surface_states_above_valence_top_eV": 0.18, "tensile_surface_stress_averaged_over_directions_N_per_m": 0.7, "outer_atoms_move_out_from_slab_middle_A": {"Au": -1.4}}, "ground_state": {"method": "r²SCAN+rVV10", "program": "dft", "energy_above_hull_meV_per_atom": 0, "magnetic_order": "none"}, "notes_on_the_results": {"notes": ["Relaxing moves Au atoms by up to 1.5 Å, so the values are of a face that has rearranged, and may no longer end as it was cut."]}, "run_times": {"this_property": ["The learned potential PET-OMat, first guess at the structure, which DFT may not use (10 atoms): 7 s on 4 vCPUs (Intel Xeon).", "The learned potential PET-OMat, screening and relaxations of candidate slabs, 3 runs (at most 128 atoms): from 82 s (1 face) to 8.1 min (12 faces) on 16 vCPUs, summing to 11 min.", "r²SCAN+rVV10 relaxation in a fixed cell, 8 runs (cell with vacuum): from 24 s (20 atoms, 9 k-points, 6 steps) to 4.0 min (100 atoms, 4 k-points, 8 steps) on 16 vCPUs (AMD EPYC), summing to 10 min.", "r²SCAN+rVV10 single point (60 atoms, 4 k-points, cell with vacuum): 4 s on one H100 GPU.", "r²SCAN+rVV10 single point, 7 runs: from 16 s (10 atoms, 80 k-points) to 47 s (40 atoms, 4 k-points, cell with vacuum) on 4 vCPUs, summing to 3.4 min.", "r²SCAN+rVV10 single point, 12 runs: from 21 s (20 atoms, 25 k-points, cell with vacuum) to 1.7 min (40 atoms, 81 k-points, cell with vacuum) on 16 vCPUs, summing to 9.6 min.", "r²SCAN+rVV10 single point with band energies, 4 runs (cell with vacuum): from 62 s (30 atoms, 25 k-points, bands at 16 k-points) to 4.4 min (100 atoms, 4 k-points, bands at 14 k-points) on 16 vCPUs (AMD EPYC), summing to 9.2 min.", "r²SCAN+rVV10 single point with band energies (10 atoms, 32 k-points, bands at 1 k-point): 11 s on 4 vCPUs (AMD EPYC).", "HSE06 single point with band energies (10 atoms, 32 k-points, bands at 1 k-point): 17 s on 16 vCPUs (Intel Xeon).", "HSE06 single point, 2 runs (60 atoms, cell with vacuum): 58 min (2 k-points) and 4.8 h (4 k-points) on 32 vCPUs.", "HSE06 single point, 2 runs (cell with vacuum): 4.0 min (20 atoms, 9 k-points) and 18 min (40 atoms, 4 k-points) on 16 vCPUs (AMD EPYC).", "Together these used 200 vCPU-hours and 4 s of an H100.", "These runs were for 5 cuts of its faces together."]}}